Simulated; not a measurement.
{"subject": "Diffusion of one Rh adatom at an A step (with a square microfacet), with Sb in every second site of its edge, of Rh(111)", "series": ["Rh adatoms at an A step (with a square microfacet) of Rh(111), with a solute in its edge, in which the solute changes"], "substrate": "The cell has Rh₇₈Sb₂ and one adatom, in 10.69 × 11.02 Å at 90°, and is 24.1 Å high. It was cut from the fcc crystal (a = 3.780 Å in PBEsol), with close-packed rows along x, and its lowest 40 atoms are held. The slab is the vicinal (3 2 2) face, whose straight steps have no kinks and lie only four or five rows apart. The added element's arrangement is a chosen model, and wasn't compared with others, such as mixed, clustered or misfitted ones. The clean slab was relaxed in each semilocal method, also from one random shake, which found nothing lower by over 0.02 eV. No other reconstruction was tried, whatever the real face does.", "method": {"PBEsol": "Plane-wave PAW in the DFT code, with a cutoff of 420 eV (the middle of a smooth one), 3 × 3 k-points centred on Γ, Gaussian smearing of 0.15 eV extrapolated to zero, and a dipole correction. Sites and saddles were run without spin, unless a test of each found a lower magnetic state. Each site and saddle is converged to 0.03 eV/Å on DFT's own forces, and each saddle's DFT curvature along its path is negative or nearly zero, unless a doubt says otherwise. Forces had an SCF tolerance of 1e-6 eV an atom, which is looser than the default. Each energy had the default, and the program's search for lower electronic states. In a magnetic slab that search keeps the order of the slab's moments.", "r²SCAN+rVV10": "Converged in the same way at its own lattice constant (+0.2%), with a cutoff of 450 eV. Its points began at PBEsol's, and it had no search of its own for other sites or paths.", "RPBE": "Converged in the same way at its own lattice constant (+1.9%), with a cutoff of 420 eV. PBEsol's points didn't give its barriers, so it had a search of its own, from those paths.", "search": "The learned potential PET-MAD-S v1.6.0, corrected to this case's 45 PBEsol points, proposed the structures. From 22 unlike places it found 9 sites and traced 7 paths between sites, and 6 exchanges with one surface atom, of which DFT followed the lowest if it came within about 0.6 eV of the hops. Every energy here is DFT's, but which sites a saddle joins, and the stability of each point in other directions, rest on that corrected potential.", "left_out": "The energies have no zero-point or thermal part, and no spin–orbit coupling. The cell is neutral, and the surface has no defects but those named."}, "known_errors": ["Against 5 measured barriers along steps, r²SCAN+rVV10's median error is 35% (0.27 eV), and against 10 measured Ehrlich–Schwoebel barriers it is 0.15 eV (120% of their mean size), with 0.68 eV the worst. PBEsol's are 39% and 136%, and RPBE's 30% and 98%. Always guessing the median measured value would err by 18% and 0.05 eV (44%), so both miss our marks. It was noticed afterwards that one measured descent probably counts from a trap at the step's brink. Counted so, r²SCAN+rVV10's median error falls to 0.10 eV (85%), which still misses. Real steps have kinks, at which descent can be easier. On flat faces, mostly of metals, r²SCAN+rVV10's barriers have a median error of 26% against 87 measurements, which misses our mark of 20%.", "Against 26 measured adsorption energies of metal atoms, nearly all on metals, r²SCAN+rVV10's median error is 26% (0.53 eV; always guessing the measured median gives 15%), and it binds too strongly in 21. That misses our mark of 10%.", "A harder search from other starts, begun on another potential, was made for 7 random cases of this sort (1 slower one had not ended, and may do worse). It changed none of 27 barriers by over 0.03 eV, and 1 more had a value in only one of the searches. Rearranged structures are only met by chance, and it met one over 0.1 eV below the usual search's lowest in none of those cases.", "In 4 random cases at steps, one more layer with a finer k-mesh and more vacuum changed barriers by a mean of 0.02 eV (4% of their mean size) and at most 0.05 eV, and adsorption energies by a mean of 0.01 eV (1% or less of their mean size) and at most 0.01 eV. It changed one case's Ehrlich–Schwoebel barriers by more, from +0.09 to -0.06 eV by a hop, and from -0.07 to -0.16 by exchange. Wider terraces weren't tried. "], "meanings": "An adsorption energy is from the clean slab and the free atom, and is negative where the atom binds. The terrace's hop runs along the step, between the first and second rows behind the edge's own. A barrier for descending counts from the lowest site at the brink, or from the terrace's if the brink has none. An Ehrlich–Schwoebel barrier is the descent's saddle less that of the terrace's hop. In an exchange the adatom takes the place of an atom of the edge, and pushes it out to the step's foot. Exchange on the terrace and along the foot isn't covered, though on some (100) faces it is the terrace's easier move.", "doubts": ["Some of these results are doubtful; see the notes after them."], "energies_eV": {"barrier for hopping on the terrace": {"PBEsol": 0.146, "r²SCAN+rVV10": 0.109, "RPBE": 0.138}, "barrier for hopping along the step's foot": {"PBEsol": 0.672, "r²SCAN+rVV10": 0.631, "RPBE": 0.576}, "barrier for descending by a hop": {"PBEsol": 0.736, "r²SCAN+rVV10": 0.646, "RPBE": 0.761}, "Ehrlich–Schwoebel barrier, by a hop": {"PBEsol": 0.879, "r²SCAN+rVV10": 0.879, "RPBE": 0.672}, "barrier for descending by exchange": {"PBEsol": 0.003, "r²SCAN+rVV10": 0.004, "RPBE": 0.006}, "Ehrlich–Schwoebel barrier, by exchange": {"PBEsol": 0.145, "r²SCAN+rVV10": 0.237, "RPBE": -0.082}, "energy at the step's foot, from the terrace": {"PBEsol": -1.182, "r²SCAN+rVV10": -1.115, "RPBE": -0.921}, "adsorption energy at the step's foot": {"PBEsol": -6.039, "r²SCAN+rVV10": -5.185, "RPBE": -4.496}, "adsorption energy in the rearranged structure": {"PBEsol": -6.832}}, "agreement_between_methods": ["The barrier for hopping along the step's foot spans 0.096 eV among these 3 methods, or 15% of their mean size.", "They disagree on the sign of the Ehrlich–Schwoebel barrier, by exchange.", "The adsorption energy at the step's foot spans 1.543 eV among these 3 methods, or 29% of their mean size.", "Of descent by a hop and descent by exchange, descent by exchange is lower in PBEsol, r²SCAN+rVV10 and RPBE."], "rates_per_second": {"about": "At 25, 100, 250 and 400 °C, for crossing one copy of that saddle from the site that its barrier counts from, by transition-state theory with no tunnelling or recrossing. Every method takes PBEsol's prefactors, which treat the adatom alone, on a held slab, as a quantum harmonic oscillator. The prefactors haven't been checked against measurements, and an error of 0.1 eV in a barrier changes a rate 49-fold at 25 °C and 5.6-fold at 400 °C.", "hopping on the terrace": {"prefactor": "1.8e12, 1.8e12, 1.8e12, 1.8e12 (from vibrations of 2.4, 2.6 and 6.0 THz at the site, and 3.4 and 6.0 THz across the saddle)", "note": "The barrier is under 3 kT from 250 °C in r²SCAN+rVV10, and from 400 °C in PBEsol and RPBE. The motion is then no longer by separate hops, and the rate is only a scale.", "PBEsol": "6.3e9, 2.0e10, 7.2e10, 1.5e11", "r²SCAN+rVV10": "2.7e10, 6.2e10, 1.6e11, 2.8e11", "RPBE": "8.6e9, 2.5e10, 8.6e10, 1.7e11", "fastest_over_slowest": "4.2, 3.2, 2.3, 1.9"}, "hopping along the step's foot": {"prefactor": "4.3e12, 4.3e12, 4.2e12, 4.2e12 (from vibrations of 3.6, 4.0 and 5.4 THz at the site, and 3.3 and 5.6 THz across the saddle)", "PBEsol": "1.9e1, 3.6e3, 1.4e6, 3.9e7", "r²SCAN+rVV10": "9.2e1, 1.3e4, 3.5e6, 8.0e7", "RPBE": "7.9e2, 7.1e4, 1.2e7, 2.1e8", "fastest_over_slowest": "42, 20, 8.4, 5.2"}, "descending by a hop": {"prefactor": "2.7e12, 2.7e12, 2.7e12, 2.7e12 (from vibrations of 2.9, 4.0 and 5.4 THz at the site, and 3.9 and 5.9 THz across the saddle)", "PBEsol": "9.9e-1, 3.1e2, 2.2e5, 8.4e6", "r²SCAN+rVV10": "3.3e1, 5.2e3, 1.6e6, 4.0e7", "RPBE": "3.8e-1, 1.4e2, 1.3e5, 5.5e6", "fastest_over_slowest": "88, 36, 13, 7.3"}, "descending by exchange": {"prefactor": "1.8e12, 1.8e12, 1.8e12, 1.8e12 (assumed to be that for hopping on the terrace, so these rates may be tenfold off or more)", "note": "The barrier is under 3 kT from 25 °C in PBEsol, r²SCAN+rVV10 and RPBE. The motion is then no longer by separate hops, and the rate is only a scale.", "PBEsol": "1.6e12, 1.7e12, 1.7e12, 1.7e12", "r²SCAN+rVV10": "1.6e12, 1.6e12, 1.7e12, 1.7e12", "RPBE": "1.5e12, 1.5e12, 1.6e12, 1.7e12", "fastest_over_slowest": "1.1, 1.1, 1.1, 1.1"}}, "sites_and_saddles_in_PBEsol": {"terrace site": {"nearest_neighbours_A": "1 Rh at 2.45, 1 Rh at 2.46, 1 Rh at 2.48", "distance_beyond_the_edge's_row_A": -3.86, "height_over_the_edge's_row_A": 1.95, "most_displaced_atom_of_the_slab": "Rh, by 0.06 Å", "adatom's_Bader_charge_e": 0.01, "adatom's_Hirshfeld_moment_muB": 0.0, "change_in_the_work_function_eV": -0.33, "atoms_around_the_adatom_A": "Rh 0.00 0.00 0.00; Rh -1.37 0.33 -2.00; Rh 1.37 0.35 -2.01; Rh -0.01 -1.93 -1.57; Rh 0.01 2.58 -2.50; Rh 2.67 -1.91 -1.59; Rh -2.69 -1.90 -1.59"}, "saddle on the terrace": {"energy_over_the_terrace_site_eV": 0.146, "nearest_neighbours_A": "1 Rh at 2.38, 1 Rh at 2.40", "distance_beyond_the_edge's_row_A": -3.47, "height_over_the_edge's_row_A": 1.92, "most_displaced_atom_of_the_slab": "Rh, by 0.11 Å", "adatom's_Bader_charge_e": 0.0, "adatom's_Hirshfeld_moment_muB": 0.0, "change_in_the_work_function_eV": -0.33, "adatom's_rough_share_of_the_motion_along_the_path": 0.97, "atoms_around_the_adatom_A": "Rh 0.00 0.00 0.00; Rh -0.69 0.79 -2.13; Rh 0.72 -1.60 -1.64; Rh 1.97 0.70 -2.04; Rh -1.96 -1.48 -1.59; Rh 0.68 2.98 -2.56; Rh -3.35 0.71 -2.10; Rh 3.36 -1.53 -1.65; Sb -0.69 -3.93 -1.03; Rh -0.67 -1.25 -3.92"}, "site at the brink": {"energy_over_the_terrace_site_eV": 0.289, "nearest_neighbours_A": "1 Rh at 2.40, 1 Rh at 2.41, 1 Sb at 2.56", "distance_beyond_the_edge's_row_A": -0.72, "height_over_the_edge's_row_A": 1.61, "most_displaced_atom_of_the_slab": "Rh, by 0.62 Å", "adatom's_Bader_charge_e": -0.13, "adatom's_Hirshfeld_moment_muB": 0.0, "change_in_the_work_function_eV": -0.26, "atoms_around_the_adatom_A": "Rh 0.00 0.00 0.00; Rh 1.24 -1.43 -1.47; Rh -0.58 1.34 -1.92; Sb -1.87 -1.21 -1.25; Rh 2.08 1.16 -1.88; Rh -0.54 -0.76 -3.60; Rh -3.24 1.26 -1.91; Sb 3.70 -1.11 -1.13"}, "saddle of the descent by a hop": {"energy_over_the_terrace_site_eV": 1.025, "nearest_neighbours_A": "1 Rh at 2.35, 1 Sb at 2.44", "distance_beyond_the_edge's_row_A": 0.97, "height_over_the_edge's_row_A": 1.75, "most_displaced_atom_of_the_slab": "Sb, by 0.16 Å", "adatom's_Bader_charge_e": -0.13, "adatom's_Hirshfeld_moment_muB": 0.0, "change_in_the_work_function_eV": -0.33, "adatom's_rough_share_of_the_motion_along_the_path": 0.97, "atoms_around_the_adatom_A": "Rh 0.00 0.00 0.00; Rh -1.25 0.60 -1.90; Sb 1.64 0.49 -1.74; Rh 0.14 2.84 -2.36; Rh -1.20 -1.42 -3.63; Rh 1.48 -1.44 -3.64; Rh 0.14 0.84 -4.13"}, "saddle of the descent by exchange": {"energy_over_the_terrace_site_eV": 0.292, "nearest_neighbours_A": "2 Rh at 2.41, 1 Sb at 2.55", "distance_beyond_the_edge's_row_A": -0.75, "height_over_the_edge's_row_A": 1.68, "most_displaced_atom_of_the_slab": "Rh, by 0.49 Å", "adatom's_Bader_charge_e": -0.13, "adatom's_Hirshfeld_moment_muB": 0.0, "change_in_the_work_function_eV": -0.29, "adatom's_rough_share_of_the_motion_along_the_path": 0.35, "atoms_around_the_adatom_A": "Rh 0.00 0.00 0.00; Rh 1.25 -1.39 -1.52; Rh -0.47 1.30 -1.97; Sb -1.79 -1.26 -1.31; Rh 2.19 1.13 -1.93; Rh -0.43 -0.81 -3.67; Rh -3.13 1.21 -1.97; Sb 3.75 -1.17 -1.23"}, "site at the step's foot": {"energy_over_the_terrace_site_eV": -1.182, "nearest_neighbours_A": "1 Rh at 2.53, 1 Rh at 2.54, 1 Rh at 2.61, 1 Sb at 2.62, 1 Rh at 2.62", "distance_beyond_the_edge's_row_A": 2.3, "height_over_the_edge's_row_A": -0.09, "most_displaced_atom_of_the_slab": "Sb, by 0.10 Å", "adatom's_Bader_charge_e": -0.08, "adatom's_Hirshfeld_moment_muB": 0.0, "change_in_the_work_function_eV": -0.11, "atoms_around_the_adatom_A": "Rh 0.00 0.00 0.00; Rh -1.36 0.24 -2.12; Rh 1.35 0.24 -2.13; Rh -0.01 -2.00 -1.68; Sb 1.39 2.22 -0.13; Rh -1.34 2.22 -0.38; Rh 0.00 2.53 -2.63; Rh -2.67 -2.02 -1.73; Rh 2.68 -2.01 -1.73"}, "saddle along the step's foot": {"energy_over_the_terrace_site_eV": -0.51, "nearest_neighbours_A": "1 Rh at 2.42, 1 Rh at 2.55, 1 Sb at 2.65, 1 Rh at 2.75", "distance_beyond_the_edge's_row_A": 2.79, "height_over_the_edge's_row_A": -0.16, "most_displaced_atom_of_the_slab": "Rh, by 0.16 Å", "adatom's_Bader_charge_e": -0.07, "adatom's_Hirshfeld_moment_muB": 0.0, "change_in_the_work_function_eV": -0.13, "adatom's_rough_share_of_the_motion_along_the_path": 0.94, "atoms_around_the_adatom_A": "Rh 0.00 0.00 0.00; Rh 0.27 0.75 -2.29; Rh -1.09 -1.53 -1.72; Sb 0.26 2.63 -0.17; Rh 1.58 -1.50 -1.69; Rh -2.40 0.73 -2.10; Rh -2.40 2.74 -0.38; Rh 2.94 0.73 -2.13; Rh 0.26 -3.79 -1.28; Rh 2.93 2.75 -0.39; Rh -1.07 3.01 -2.63"}, "rearranged structure": {"energy_over_the_terrace_site_eV": -1.975, "nearest_neighbours_A": "1 Rh at 2.60, 1 Rh at 2.61, 2 Rh at 2.62, 1 Rh at 2.63, 1 Rh at 2.66, 1 Rh at 2.67, 1 Sb at 2.69", "distance_beyond_the_edge's_row_A": -0.02, "height_over_the_edge's_row_A": -0.03, "most_displaced_atom_of_the_slab": "Sb, by 2.55 Å, with its neighbours 1 Rh at 2.64, 1 Rh at 2.66, 2 Rh at 2.69, 1 Rh at 2.70 Å", "adatom's_Bader_charge_e": -0.12, "adatom's_Hirshfeld_moment_muB": 0.0, "change_in_the_work_function_eV": 0.0, "atoms_around_the_adatom_A": "Rh 0.00 0.00 0.00; Rh 1.33 0.22 -2.22; Rh 2.61 -0.01 0.01; Rh -1.37 0.23 -2.22; Rh -1.36 2.20 -0.42; Rh 1.34 2.22 -0.43; Rh -2.66 -0.01 0.04; Rh 0.02 -2.03 -1.73; Sb -1.32 -2.28 0.54; Rh -0.02 2.52 -2.68; Rh 2.66 -2.05 -1.69; Rh -2.72 -2.04 -1.71"}}, "clean_surface": {"work_function_eV": {"PBEsol": 4.97, "r²SCAN+rVV10": 4.96, "RPBE": 4.7}, "largest_Hirshfeld_moment_of_an_atom_muB": {"PBEsol": 0.0, "r²SCAN+rVV10": 0.73, "RPBE": 0.0}}, "free_atom": {"moment_muB": {"PBEsol": 3.0, "r²SCAN+rVV10": 3.0, "RPBE": 3.0}}, "notes_on_the_results": {"doubts": ["The search met a structure in which the atom has gone beneath the surface, or displaced or reacted with its atoms, and which is 0.79 eV lower in PBEsol and 0.67 eV lower in RPBE. So any barriers are those of a metastable adatom. In PBEsol that structure is the exchange's end.", "The clean slab is magnetic in r²SCAN+rVV10 (up to 0.73 μB on an atom), but not in PBEsol and RPBE. That magnetism may be an error of the functional, which its values then carry."]}, "run_times": ["r²SCAN+rVV10 relaxation of a bulk metal in the DFT code (1 atoms): 9 s on 8 vCPUs (AMD EPYC).", "r²SCAN+rVV10 relaxation of a clean slab (80 atoms): 9,217 s on 16 vCPUs (Intel Xeon).", "PBEsol relaxation of a bulk metal in the DFT code (1 atoms): 8 s on 8 vCPUs (AMD EPYC).", "PBEsol relaxation of a clean slab, 2 runs (80 atoms): 130 to 383 s each on 16 vCPUs (AMD EPYC).", "search for sites and paths on the learned potential PET-MAD-S v1.6.0 (81 atoms): 522 s on 8 vCPUs (Intel Xeon).", "PBEsol single points that steer the search in the DFT code, 10 runs (81 atoms): 44 to 542 s each on 16 vCPUs (AMD EPYC, Intel Xeon).", "search for sites and paths on the learned potential PET-MAD-S v1.6.0, corrected to the DFT points so far, 9 runs (81 atoms): 254 to 824 s each on 8 vCPUs (AMD EPYC, Intel Xeon).", "PBEsol points that settle a minimum, and its search for lower states, in the DFT code, 5 runs (81 atoms): 285 to 782 s each on 16 vCPUs (AMD EPYC, AMD EPYC 9755, Intel Xeon).", "PBEsol points that settle a saddle, and its search for lower states, in the DFT code, 6 runs (81 atoms): 328 to 505 s each on 16 vCPUs (AMD EPYC).", "PBEsol single point of a clean slab, with the search for lower states, in the DFT code (80 atoms): 316 s on 16 vCPUs (AMD EPYC).", "PBEsol states of a free atom in the DFT code (1 atoms): 15 s on 8 vCPUs (AMD EPYC).", "PBEsol single points for the adatom's vibrations in the DFT code, 6 runs (81 atoms): 194 to 403 s each on 16 vCPUs (AMD EPYC, AMD EPYC 9755, Intel Xeon).", "r²SCAN+rVV10 single point of a clean slab, with the search for lower states, in the DFT code (80 atoms): 1,618 s on 16 vCPUs (Intel Xeon).", "r²SCAN+rVV10 states of a free atom in the DFT code (1 atoms): 35 s on 8 vCPUs (AMD EPYC).", "r²SCAN+rVV10 points that settle a minimum, and its search for lower states, in the DFT code, 3 runs (81 atoms): 819 to 1,317 s each on 16 vCPUs (AMD EPYC).", "r²SCAN+rVV10 points that settle a saddle, and its search for lower states, in the DFT code, 6 runs (81 atoms): 1,096 to 5,756 s each on 16 vCPUs (AMD EPYC, AMD EPYC 9755, Intel Xeon).", "RPBE relaxation of a bulk metal in the DFT code (1 atoms): 8 s on 8 vCPUs (AMD EPYC).", "RPBE relaxation of a clean slab, 2 runs (80 atoms): 535 to 584 s each on 16 vCPUs (AMD EPYC 9755, Intel Xeon).", "RPBE single point of a clean slab, with the search for lower states, in the DFT code (80 atoms): 706 s on 16 vCPUs (Intel Xeon).", "RPBE states of a free atom in the DFT code (1 atoms): 13 s on 8 vCPUs (AMD EPYC).", "RPBE points that settle a minimum, and its search for lower states, in the DFT code, 7 runs (81 atoms): 486 to 993 s each on 16 vCPUs (AMD EPYC, Intel Xeon).", "RPBE points that settle a saddle, and its search for lower states, in the DFT code, 8 runs (81 atoms): 457 to 1,494 s each on 16 vCPUs (AMD EPYC, AMD EPYC 9755, Intel Xeon).", "RPBE single points that steer the search in the DFT code, 3 runs (81 atoms): 59 to 182 s each on 16 vCPUs (AMD EPYC, Intel Xeon)."]}